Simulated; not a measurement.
{"formula": "BiNbO4", "space_group": "P-1", "property": "infrared spectrum", "method": {"name": "r²SCAN, from the harmonic vibrations at Γ and the Born charges", "program": "dft", "known_error": "In our tests of r²SCAN on 200 measured infrared and Raman lines of 41 crystals, half of the frequencies were within 1.6% and nine in ten within 7%, soft ones worst, but no intensity was compared with a measurement."}, "notes": ["By symmetry, the optical modes are 36Ag, seen in Raman spectra alone; and 33Au, seen in infrared spectra alone.", "The lines are at their harmonic, transverse frequencies. Stability away from Γ wasn't calculated. Only some are described one by one, mostly the strongest. Intensities are areas, averaged over directions and for a mole of the formula as it's written. A relative one has the largest as 100, and is null where symmetry forbids the line. Only the main shares of the kinetic energy are given. A line with no motion named may still stretch bonds.", "The values leave out spin–orbit coupling.", "The remaining notes are on the crystal's structure and ground state.", "A real form can lie above another if it is made at high pressure or temperature. DFT can also misrank two forms, as r²SCAN puts rutile above anatase, and hcp Co above bcc.", "With spin–orbit coupling a gap in r²SCAN is usually too narrow, so it needn't be nearer the real one than the gap without."], "caution": "Some of these results are doubtful; see the notes after them.", "structure": {"cell": {"a": 5.543, "b": 7.651, "c": 7.973, "alpha": 77.78, "beta": 89.75, "gamma": 92.86}, "sites": [["Bi", "2i", 0.2167, 0.1667, 0.1263], ["Bi", "2i", 0.2652, 0.122, 0.6281], ["Nb", "2i", 0.255, 0.6747, 0.1779], ["Nb", "2i", 0.2768, 0.6554, 0.6783], ["O", "2i", 0.0387, 0.8443, 0.6472], ["O", "2i", 0.0625, 0.4534, 0.7177], ["O", "2i", 0.0585, 0.894, 0.1765], ["O", "2i", 0.2009, 0.6705, 0.9515], ["O", "2i", 0.3434, 0.6807, 0.4473], ["O", "2i", 0.421, 0.4481, 0.2285], ["O", "2i", 0.46, 0.17, 0.8612], ["O", "2i", 0.4941, 0.1039, 0.322]], "relaxed_in": "r²SCAN", "starting_structure": "a measured one from the Crystallography Open Database"}, "values": {"infrared_active_lines": 33, "strongest_line_cm-1": 470, "its_intensity_km_per_mol": 1000, "total_intensity_km_per_mol": 10260, "highest_polar_longitudinal_frequency_cm-1": 872, "lines": [{"frequency_cm-1": 48, "symmetry": "Ag", "relative_intensity": null, "raman_active": true, "kinetic_energy": "Bi 89%"}, {"frequency_cm-1": 265, "symmetry": "Au", "relative_intensity": 89, "raman_active": false, "kinetic_energy": "O 61%, Nb 37%"}, {"frequency_cm-1": 279, "symmetry": "Au", "relative_intensity": 50, "raman_active": false, "kinetic_energy": "O 73%, Nb 26%"}, {"frequency_cm-1": 291, "symmetry": "Au", "relative_intensity": 72, "raman_active": false, "kinetic_energy": "O 72%, Nb 27%"}, {"frequency_cm-1": 350, "symmetry": "Au", "relative_intensity": 73, "raman_active": false, "kinetic_energy": "O 64%, Nb 36%"}, {"frequency_cm-1": 416, "symmetry": "Au", "relative_intensity": 62, "raman_active": false, "kinetic_energy": "O 96%"}, {"frequency_cm-1": 470, "symmetry": "Au", "relative_intensity": 100, "raman_active": false, "kinetic_energy": "O 92%", "motion": "stretches Nb–O"}, {"frequency_cm-1": 598, "symmetry": "Au", "relative_intensity": 90, "raman_active": false, "kinetic_energy": "O 93%", "motion": "stretches Nb–O"}, {"frequency_cm-1": 639, "symmetry": "Au", "relative_intensity": 75, "raman_active": false, "kinetic_energy": "O 95%", "motion": "stretches Nb–O"}, {"frequency_cm-1": 885, "symmetry": "Ag", "relative_intensity": null, "raman_active": true, "kinetic_energy": "O 97%", "motion": "stretches Nb–O"}], "all_absorbing_lines_cm-1": [74, 80, 94, 109, 115, 143, 157, 181, 210, 213, 221, 236, 242, 265, 270, 279, 291, 300, 322, 342, 350, 357, 415, 416, 451, 470, 503, 598, 606, 608, 639, 830, 867], "their_relative_intensities": [0, 33, 30, 18, 6, 25, 5, 9, 21, 4, 5, 37, 19, 89, 7, 50, 72, 28, 10, 12, 73, 16, 7, 62, 3, 100, 15, 90, 30, 47, 75, 27, 0]}, "ground_state": {"method": "r²SCAN", "program": "dft", "energy_above_hull_meV_per_atom": 8, "magnetic_order": "none"}, "notes_on_the_results": {"notes": ["The second strongest line, at 598 cm⁻¹, is 90% as strong as the strongest, so a small error could make them change places.", "The Born charges, as means over directions and each element's atoms, are 4.68 for Bi, 7.15 for Nb and −2.96 for O.", "The remaining notes are on the crystal's structure and ground state.", "The crystal lies 8 meV per atom above another structure of this formula, a measured one (COD 1532718) in space group Pnna.", "Without spin–orbit coupling, a wide gap in r²SCAN of an oxide of Bi is typically within about 10% of the measured edge of absorption."]}, "run_times": {"this_property": ["r²SCAN DFPT Γ-point phonons, permittivity and Born charges with their ground state (24 atoms, 30 k-points, 192-point k-mesh for the field's response in a reduced basis): 20 min on 16 vCPUs (AMD EPYC)."]}}